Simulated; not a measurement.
{"formula": "Rb2Pd3Se4", "space_group": "Fddd", "property": "point defect", "of": {"defect": "As on Se's site"}, "method": {"name": "DD-RSH-CAM supercell at one k-point, with the atoms held where r²SCAN+rVV10 left them after a search in PBEsol, and corrected for its size", "program": "VASP 6.6.1, with our DFT code for the band gap and the permittivities, our DFT code for the step to the valence-band top, and pydefect 0.10.1 for the correction", "known_error": "Four deep acceptors' levels were 0.4 to 1.2 eV deeper than measured. Any check of this hybrid's levels against measurement, here or in the notes, used r²SCAN's step from the supercell's highest filled level to the valence-band top. None was repeated with the hybrid's own step, which is used here. That step is calculated in our DFT code, and is taken to be the same in VASP."}, "notes": ["Charges from +1 to −1 were calculated, in a supercell of 54 atoms whose images lie 11.0 Å apart. There, at one mean-value k-point, away from Γ, VASP relaxed nine defect structures with PBEsol, and then, with r²SCAN+rVV10, the best at each charge that the defect held. A relaxation stops, often at its first step in the second functional, once it is predicted to gain under 4 meV more in the first or 8 meV in the second, and that gain is counted. One that runs out of steps may have up to 50 meV left. The size correction (after Kumagai and Oba) uses a static permittivity of 8.7 to 10.7 by axis.", "Only the nearest neighbours are listed, so longer bonds may be left out."], "caution": "The crystal's structure or ground state is in some doubt; see the notes after the results.", "structure": {"origin_choice": 2, "cell": {"a": 6.36, "b": 11.051, "c": 26.861}, "sites": [["Rb", "16g", 0.125, 0.125, 0.5502], ["Pd", "8a", 0.125, 0.125, 0.125], ["Pd", "16g", 0.125, 0.125, 0.3746], ["Se", "32h", 0.1217, 0.2914, 0.0637]], "relaxed_in": "r²SCAN+rVV10", "starting_structure": "a calculated one from the Materials Project"}, "values": {"host_band_gap_eV": 2.06, "stable_charges": [1, 0, -1], "transition_levels": [{"charges": "+1/0", "above_valence_band_eV": null, "below_conduction_band_eV": null}, {"charges": "0/-1", "above_valence_band_eV": 0.85, "below_conduction_band_eV": 1.21}]}, "ground_state": {"method": "r²SCAN+rVV10", "program": "our DFT code", "energy_above_hull_meV_per_atom": 0, "magnetic_order": "none"}, "notes_on_the_results": {"notes": ["VASP then ran DD-RSH-CAM on three of the defect's structures and on the perfect cell, with the atoms held. Those are the states that were stable in r²SCAN or might become so, and the hybrid hasn't tested any other charge. The valence-band top is the perfect cell's highest level, moved by DD-RSH-CAM's own step from its k-point to the true top, and the gap of 2.1 eV is DD-RSH-CAM's by our DFT code. The step from the perfect cell's highest filled level to the valence-band top is 0.20 eV, by two DD-RSH-CAM runs in our DFT code on r²SCAN+rVV10's structures: the perfect supercell at its one k-point, and the crystal's own cell on a k-mesh. Having only one k-point shifts that level, usually downwards through the exact exchange, and counting the step from it cancels that error. DD-RSH-CAM's share of exact exchange falls from 100% at short range to 14% at long range, which is the inverse of the crystal's electronic permittivity, and is half way between at 0.4 Å. Where a band edge is made of d levels whose shell isn't full, DD-RSH-CAM's gap can be far too wide: by 1 to 3 eV in the monoxides from MnO to NiO (Liu et al., 2020, J. Phys.: Condens. Matter 32, 015502). In our tests it is 0.7 eV too wide in TiO₂, whose shell is empty, and in LiCoO₂, whose cobalt has no moment, it is 6.5 eV where HSE06 gives 4.2.", "As the Fermi level rises through the gap, the defect's charge goes from +1 to 0, then −1. (0/−1) lies 0.85 eV above the valence-band top and 1.21 eV below the conduction-band bottom.", "At a charge of −1, it has 3 Pd at 2.44 Å, where Se had 3 Pd at 2.47 Å. At a charge of 0, with one unpaired electron and 81% of the atoms' spin on one As, three Se and three Pd, it has 3 Pd at 2.44 Å, where Se had 3 Pd at 2.47 Å. At a charge of +1, it has 3 Pd at 2.43 Å, where Se had 3 Pd at 2.47 Å.", "With two or more holes, this defect may have a lower structure than the search found, since the atoms around it can then bond or move in more ways than were tried. So the values that this is likeliest to change aren't given, and the others are for the structures that were found.", "The remaining notes are on the crystal's structure and ground state.", "At its size, the gap in r²SCAN+rVV10 is typically 20 to 40% too narrow, by our tests, and can be under half the real one."]}, "run_times": {"this_property": ["Our DFT code, r²SCAN DFPT permittivity and Born charges with their ground state (18 atoms, 75 k-points, further k-points of its own for the field's response): 32 s on 16 vCPUs (AMD EPYC).", "Our DFT code, RPA@r²SCAN dielectric matrix at one q-point with its ground state (18 atoms, 3 k-points, 1,969 empty bands, 150 eV screening cutoff): 92 s on 16 vCPUs (AMD EPYC).", "Our DFT code, DD-RSH-CAM single point (18 atoms, 50 k-points): 5.1 min on 32 vCPUs (AMD EPYC).", "Our DFT code, DD-RSH-CAM's screened stand-in single point with band energies (18 atoms, 50 k-points, bands at 4 k-points): 7.4 min on 32 vCPUs (AMD EPYC).", "Our DFT code, r²SCAN single point, 2 runs (18 atoms): 17 s (20 k-points) and 32 s (96 k-points) on 4 vCPUs (AMD EPYC).", "Our DFT code, r²SCAN single point with band energies, 3 runs (18 atoms, 20 k-points): from 12 s (bands at 34 k-points) to 15 s (bands at 43 k-points) on 16 vCPUs (AMD EPYC), summing to 40 s.", "Our DFT code, HSE06 single point with band energies (18 atoms, 50 k-points, bands at 4 k-points): 5.9 min on 32 vCPUs (AMD EPYC).", "Our DFT code, r²SCAN single point with band energies (18 atoms, 75 k-points, bands at 4 k-points): 14 s on 4 vCPUs (AMD EPYC).", "Our DFT code, r²SCAN DFPT Γ-point phonons, permittivity and Born charges with their ground state (18 atoms, 75 k-points, further k-points of its own for the field's response): 2.0 min on 16 vCPUs (AMD EPYC).", "pydefect, finite-size charge corrections, 15 runs: 2 to 3 s each on 4 vCPUs, summing to 31 s.", "Our DFT code, DD-RSH-CAM single point of the perfect supercell for the step to the valence-band top (54 atoms, 1 k-point): 76 s on 16 vCPUs (Intel Xeon).", "Our DFT code, DD-RSH-CAM single point with band edges for the step to the valence-band top (18 atoms, 50 k-points): 2.4 min on 16 vCPUs (Intel Xeon).", "Its runs, timed or not, include those on the perfect crystal, and the semilocal search for the defect's structures."]}}